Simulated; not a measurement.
{"formula": "Sn2AsSe", "space_group": "R-3m", "property": "plasma frequency and Fermi velocity", "method": {"name": "r²SCAN+rVV10", "program": "The DFT code and BoltzTraP2 26.3.1", "known_error": "In our tests on 28 metals, its plasma frequencies missed the measured ones by 13% in the median and were mostly too high, most of all in the magnets Fe and FeSn, at 1.7 and 2.6 times the measured."}, "notes": ["BoltzTraP2 interpolated the bands from 4336 irreducible k-points. The sums over the Fermi surface are at 300 K, without spin–orbit coupling. The plasma frequency is Drude's, unscreened. All electrons are taken to have one mean free path λ, which isn't calculated. Correlations that make electrons heavier are left out."], "values": {"plasma_frequency_eV": 6.1, "rms_fermi_velocity_1e5_m_per_s": 7.84, "resistivity_times_mean_free_path_1e-16_ohm_m2": 11.6, "lowest_plasma_frequency_eV": 5.88, "highest_plasma_frequency_eV": 6.21, "resistivity_times_mean_free_path_along_best_axis_1e-16_ohm_m2": 11.1, "resistivity_times_mean_free_path_along_worst_axis_1e-16_ohm_m2": 12.5}, "structure": {"cell": {"a": 4.116, "c": 20.321}, "sites": [["Sn", "6c", 0, 0, 0.2547], ["As", "3a", 0, 0, 0], ["Se", "3b", 0, 0, 0.5]], "relaxed_in": "r²SCAN+rVV10", "starting_structure": "a calculated one from the Alexandria database"}, "ground_state": {"method": "r²SCAN+rVV10", "program": "dft", "energy_above_hull_meV_per_atom": 56, "magnetic_order": "none"}, "notes_on_the_results": {"notes": ["The plasma frequency is 6.21 eV in the ab plane and 5.88 along c, with a root mean square of 6.10. On their own k-mesh, these sums have 0.58 states per eV and atom at the Fermi level.", "The resistivity times λ is 11.1 × 10⁻¹⁶ Ω m² in the ab plane and 12.5 along c, with a harmonic mean of 11.6."]}, "run_times": {"this_property": ["r²SCAN+rVV10 single point with band energies, 6 runs (4 atoms, 500 k-points): from 6 s (bands at 213 k-points) to 29 s (bands at 320 k-points) on 4 vCPUs, summing to 88 s.", "r²SCAN+rVV10 single point with band energies, 4 runs (4 atoms, 500 k-points): from 5 s (bands at 1,513 k-points) to 20 s (bands at 2,168 k-points) on 16 vCPUs, summing to 51 s.", "BoltzTraP2, band interpolation and Boltzmann transport, 4 runs (4 atoms, 2 bands): from 5 s (98 irreducible k-points) to 17 s (1,513 irreducible k-points) on 4 vCPUs (AMD EPYC), summing to 36 s.", "BoltzTraP2, band interpolation and Boltzmann transport (4 atoms, 2 bands, 4,336 irreducible k-points): 74 s on 32 vCPUs (Intel Xeon).", "Together these used 61 vCPU-minutes."]}}